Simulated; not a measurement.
{"film": "amorphous In–Ga–Zn oxide (In:Ga:Zn = 1:3:6)", "defect": "an oxygen vacancy", "method": "Plane-wave PAW DFT in VASP 6.6.1, with the potentials In_d, Ga_d_GW, Zn, O and H, at 450 eV, in a periodic amorphous cell of about 72 metal atoms, made self-consistent at the one k-point (¼, ¼, ¼). Each run begins with a rough one in PBEsol, which in a charged cell gives a BRMIX warning, as it starts from neutral atoms. Every run is a single point at a structure that r²SCAN relaxed in our DFT code, in a cell that a learned potential had quenched. A defect's structure is a minimum from a search about one site. It needn't be the lowest there, nor its charge the stable one. The cell has one defect for about 100 O, and a uniform background cancels any charge. Its O are matched to the perfect film's by the least movement, which also names any vacant site, and a distance from the defect is from the nearest of that site and its H. r²SCAN and LAK are meta-GGAs, and HSE06 is a screened hybrid. A shift is a core electron's binding energy, as XPS sees it, less its element's mean in the perfect cell. An initial-state shift has no hole, and is that of the depth of r²SCAN's 1s level, for the metals too. A shift with the hole comes from the cost in total energy of taking an electron from one atom's O 1s, In 3d, Ga 2p or Zn 2p shell and out of the cell, while the valence electrons relax, without spin, and the atoms and the other core electrons are held. That cost less the 1s level's depth is set against its mean over eight O, or two atoms of that metal, drawn at random from the perfect cell, and the difference is added to the initial-state shift. A defect's cell is aligned with the perfect one on the levels of the half of the atoms that lie furthest from the defect. The atoms described are any hydroxyl's O, the nearest metal to any H on metal and, where electrons are trapped, the nearby metal or pair of metals whose spheres gain most s electrons in r²SCAN. Beside an H, those must also match the metals that hold the electrons in our DFT code. If that leaves no O or no metal, the most changed one is added, which is that within 4 Å whose 1s level the defect moves most, up or down. In, Ga and Zn count as bonded to O within 2.65, 2.35 and 2.5 Å, and to H within 2.45, 2.2 and 2.25, and H to O within 1.3.", "film's_making": "The film is modelled by 8 cubic, periodic and stoichiometric cells of 154 atoms, with no surface and no hydrogen of their own. A learned potential cooled each from a melt, at 10 K/ps from 1,900 to 700 K, at no pressure. r²SCAN relaxed the cells to zero pressure, though a cube keeps a shear stress of about 1 GPa, and aged them: it put a vacancy (neutral, and +2) or a proton at each O, or a hydride beside each metal atom, relaxed, undid that and relaxed again, and kept any form that was over 0.04 eV lower with no O–O or metal–metal bond. A wider search can still find lower ones. A sputtered or ALD film isn't made so, and its structure may differ.", "known_errors": "An initial-state shift can have the wrong sign beside a defect: in our first 450 or so defects, r²SCAN's hole added 0.4 to 1.0 eV at a hydroxyl, and took 0.3 to 1.0 eV from a metal with trapped electrons, 0.2 ± 0.1 from a hydride's metal and 0.1 ± 0.2 from an O beside a vacancy. Beside a charged defect that was alone, with no free carriers, the shifts would be roughly 0.2 eV higher for each positive charge and lower for each negative one, which can be 100% of them, and that isn't added. The few drawn atoms leave the zero of the shifts with a hole unsure by about 0.04 eV, or 8% of a shift of 0.5 eV. In five defects' cells, a cutoff of 600 eV or four k-points moved r²SCAN's shifts by at most 0.01 eV, or 2% of their mean size. Between gases, such shifts were within about 5% of those of PySCF with all electrons, though each metal had only two or three gases. No larger cell was tried, and no second code has repeated a film.", "lab_check": "Against hydroxyls' measured O 1s shifts in eight crystalline hydroxides and oxyhydroxides, r²SCAN's were 14% (0.16 eV) off on average, mostly too small, which passes our bar of 25%. LAK's and HSE06's were 12% off. In amorphous InGaZnO₄, ZnGa₂O₄ and ZnAl₂O₄, seven separations of O 1s from a metal's line, less the same in that metal's own oxide, were 92% (0.23 eV) off in r²SCAN, which misses that bar, though the sources themselves scatter by 0.1 to 0.3 eV. The shifts of metal–metal bonds in GaSe and InSe had the right sign and were 33% too small, but are too few for a test. No shift at a vacancy or a hydride was checked.", "series": "XPS shifts: oxygen vacancies in amorphous In–Ga–Zn oxide (In:Ga:Zn = 1:3:6)", "cell": {"name": "cell 1, site 138, from a later search", "atoms_with_no_defect": "In7 Ga21 Zn42 O84", "side_Å": 12.53, "film's_density_g/cm³": 5.44}, "charge": "+2", "metals_about_the_vacant_site_in_the_perfect_film": "GaZn3", "atoms_within_4_Å_of_the_defect_or_described_below,_by_their_numbers_in_this_cell,_xyz_in_Å": "the vacant site: 0.00 0.00 0.00; Zn 34: 2.05 -1.03 0.28; Zn 50: -0.20 -1.33 -2.14; Zn 58: -2.16 -1.09 0.81; O 130: -1.93 -1.19 -1.19; O 134: 0.50 0.42 -2.65; O 79: 1.29 -2.19 -1.02; Ga 25: 0.15 2.07 -1.83; O 82: 1.55 -1.23 2.06; O 84: -1.53 2.19 -1.07; O 74: 1.45 2.54 -0.70; O 141: -1.34 -1.26 2.59; Zn 63: -2.75 0.62 -1.47; Zn 41: -2.01 2.32 0.86; O 143: -3.09 0.64 0.54; O 133: 3.46 0.24 0.03; Ga 21: 0.18 -2.36 2.56; O 110: -1.33 1.97 2.73; Zn 42: 3.06 1.72 -1.21; O 90: -0.38 -3.53 1.28; Zn 38: -0.69 0.27 3.73; Zn 54: 0.26 -3.83 -0.49", "about_this_form": ["The film doesn't go back once this defect is undone, so its changes include a lasting rearrangement."], "atoms": [{"line": "O 1s of atom 79", "is": "the most changed O within 4 Å", "neighbours_(and_how_many_O_each_metal_has)": "Zn at 1.90 Å (3 O), Zn at 1.97 Å (4 O), Zn at 2.02 Å (4 O), Zn at 2.05 Å (4 O)", "from_the_defect_Å": 2.74, "in_the_perfect_film": "Zn at 1.91 Å (4 O), Zn at 1.98 Å (4 O), Zn at 1.99 Å (4 O), Zn at 2.08 Å (5 O)", "moved_from_there_Å": 0.12, "initial-state_shift_in_r²SCAN_eV": 0.68, "of_which_the_change_from_the_perfect_film_eV": 0.52, "shift_with_the_hole_eV": {"r²SCAN": 0.58, "LAK": 0.58, "HSE06": 0.62}}, {"line": "Zn 2p of atom 34", "is": "the most changed metal within 4 Å", "neighbours": "O at 1.85, 1.90 and 1.92 Å; nearest metal Zn at 3.07 Å", "from_the_defect_Å": 2.31, "in_the_perfect_film": "O at 1.90, 1.94, 1.99 and 2.03 Å; nearest metal Zn at 3.09 Å", "moved_from_there_Å": 0.38, "initial-state_shift_in_r²SCAN_eV": 0.95, "of_which_the_change_from_the_perfect_film_eV": 1.22, "shift_with_the_hole_eV": {"r²SCAN": 0.88, "LAK": 0.84, "HSE06": 0.97}}], "other_atoms_within_4_Å": {"columns": "the atom (and its neighbours), its distance from the defect in Å, its initial-state shift in r²SCAN, and the change in that from the perfect film, in eV", "rows": ["Zn 50 (4 O, was 5 O) 2.53 -0.21 0.15", "Zn 58 (4 O, was 5 O) 2.55 0.37 0.46", "O 130 (InZn3) 2.56 0.23 0.45", "O 134 (Ga2Zn2) 2.73 0.49 0.00", "Ga 25 (4 O) 2.76 -0.14 0.14", "O 82 (GaZn2) 2.86 0.05 0.41", "O 84 (GaZn3) 2.88 0.12 -0.05", "O 74 (GaZn2) 3.01 -0.17 0.09", "O 141 (GaZn3) 3.18 0.37 0.12", "Zn 63 (4 O) 3.18 -0.03 0.01", "Zn 41 (4 O) 3.19 -0.02 -0.02", "O 143 (GaZn3) 3.20 0.12 0.14", "O 133 (InZn3) 3.47 0.90 0.18", "Ga 21 (4 O) 3.49 -0.04 0.10", "O 110 (GaZn3) 3.62 0.14 0.31", "Zn 42 (4 O) 3.71 -0.06 -0.04", "O 90 (Ga2Zn) 3.77 -0.01 0.14", "Zn 38 (4 O) 3.81 -0.04 0.20", "Zn 54 (4 O) 3.87 0.41 0.11"]}, "initial-state_shifts_in_r²SCAN_of_the_cell's_83_O": {"mean_change_from_the_perfect_film_of_the_11_within_4_Å_eV": 0.21, "greatest_eV": {"here": 0.9, "at_the_same_sites_in_the_perfect_film": 0.93}, "number_over_+0.8_eV": {"here": 3, "at_the_same_sites_in_the_perfect_film": 2}}, "rough_addition_to_the_shifts_beside_the_defect_if_it_were_alone,_with_no_background_or_free_carriers,_as_a_point_charge_in_the_film's_calculated_static_permittivity_eV": 0.45, "mean_seconds_for_one_hole_on_16_vCPUs,_with_the_last_two_starting_from_r²SCAN's_orbitals": {"the start in PBEsol": 242, "r²SCAN": 346, "LAK": 462, "HSE06": 2471}, "run_times": ["r²SCAN ground state, with core levels and field gradients, in VASP, 2 runs (153 to 154 atoms): 414 to 849 s each on 16 vCPUs (AMD EPYC, Intel Xeon).", "single points with a core hole in r²SCAN, then LAK, then HSE06, in VASP, 2 runs (153 atoms): 3,496 to 3,549 s each on 16 vCPUs (AMD EPYC).", "LAK ground state, with core levels and field gradients, in VASP (153 atoms): 848 s on 16 vCPUs (AMD EPYC).", "HSE06 ground state, with core levels and field gradients, in VASP (153 atoms): 2,778 s on 16 vCPUs (AMD EPYC)."]}